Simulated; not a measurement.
{"formula": "CuCl", "space_group": "Pa-3", "property": "band gap", "method": {"name": "HSE06, without phonons or spin–orbit coupling, but for the values that name the coupling", "program": "dft", "known_error": "In our tests on 80 compounds of Cu or Ag, HSE06 missed the measured gap by 0.35 eV on average, and was usually too narrow."}, "notes": ["The remaining notes are on the crystal's structure and ground state.", "Another structure of this formula, one from Alexandria in space group I4/m, lies 49 meV per atom below the crystal.", "A real form can lie above another if it is made at high pressure or temperature. DFT can also misrank two forms, as r²SCAN puts rutile above anatase, and hcp Co above bcc.", "r²SCAN binds monovalent Cu in halides too weakly against divalent Cu and the metal, by 0.3 to 0.5 eV for each Cu atom in our tests against measurement. So it makes the real CuCl, CuBr and CuI unstable, and halides with less Cu too stable."], "structure": {"cell": {"a": 6.513}, "sites": [["Cu", "8c", 0.1188, 0.1188, 0.1188], ["Cl", "8c", 0.3432, 0.3432, 0.3432]], "relaxed_in": "r²SCAN", "starting_structure": "a calculated one from the Materials Project"}, "values": {"band_gap_eV": 2.18, "gap_type": "direct", "valence_top_at": "Γ", "conduction_bottom_at": "Γ", "least_direct_gap_eV": 2.18, "band_gap_with_spin_orbit_eV": 2.12}, "measured": ["Measured on CuCl (F-43m): band gap 3.4 eV.", "Measured on CuCl (F-43m): band gap 3.4 eV (0 K).", "Measured on CuCl (phase not stated): band gap 3.4 eV (4.2 K, direct).", "Measured on CuCl (zincblende, F-43m): band gap 3.43 eV (direct, Gamma6-Gamma7).", "Measured on CuCl (F-43m): band gap 3.39 eV (2 K)."], "ground_state": {"method": "r²SCAN", "program": "dft", "energy_above_hull_meV_per_atom": 77, "band_gap_eV": 0.85, "magnetic_order": "none"}, "notes_on_the_results": {"notes": ["The gap with spin–orbit coupling is HSE06's, less the 0.06 eV that the coupling takes from the gap in r²SCAN on this structure."]}, "run_times": {"this_property": ["HSE06 single point with band energies (16 atoms, 54 k-points, bands at 2 k-points): 39 s on 16 vCPUs (AMD EPYC).", "r²SCAN+SOC single point with band energies (16 atoms, 54 k-points, with a search for the band edges over many further k-points): 11 s on 16 vCPUs (AMD EPYC).", "Together these used 13 vCPU-minutes.", "Of these, the runs added for a study of the band edges with spin–orbit coupling (methods run: r²SCAN+SOC) used 2.9 vCPU-minutes.", "A calculation may also rest on runs that weren't added for it."]}}